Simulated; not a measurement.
{"formula": "Ra3SeO6", "space_group": "R-3", "property": "relaxed structure and formation energy", "method": {"name": "r²SCAN", "program": "dft", "known_error": "On oxides and halides in our tests, it missed measured formation enthalpies by 0.07 eV per atom and volumes by 1% on average."}, "notes": ["A learned potential took the relaxation's first steps, and DFT finished it. No distortion of lower symmetry was looked for, except any that an order of spins or orbitals brings, so the crystal may be unstable against one.", "The values with spin–orbit coupling rest on a further run, with no atom moved. All the others leave it out.", "The hull is built from a list of measured and predicted phases of these elements, in the same method. Most of those were relaxed by a learned potential and then loosely by DFT, which in a few left the potential's cell as it was.", "A label such as Ra1 counts that element's sites, in the structure's order.", "The formation energy is relative to bcc Ra, trigonal Se and O₂ molecules.", "Our list of phases has no other structure of this formula, so none was compared.", "Nearly all the compounds of Ra from which the hull is built are copies of like elements' compounds, so a missing competing phase is likelier than usual.", "Radium has no stable isotope, so this crystal is radioactive.", "The gap in r²SCAN is typically 20 to 30% too narrow, by our tests."], "structure": {"cell": {"a": 6.229, "c": 15.089}, "sites": [["Ra", "3a", 0, 0, 0], ["Ra", "6c", 0, 0, 0.2512], ["Se", "3b", 0, 0, 0.5], ["O", "18f", 0.0593, 0.5042, 0.2364]], "relaxed_in": "r²SCAN", "before_relaxation": {"source": "a guess, made by putting other elements into another crystal's structure, with its cell estimated from like compounds, by learned potentials and a fit to DFT's volumes", "space_group": "R-3", "cell": {"a": 6.301, "c": 14.908}, "sites": [["Ra", "3a", 0, 0, 0], ["Ra", "6c", 0, 0, 0.2529], ["Se", "3b", 0, 0, 0.5], ["O", "18f", 0.0624, 0.4975, 0.2379]]}}, "values": {"formation_energy_eV_per_atom": -2.105, "energy_above_hull_meV_per_atom": 11, "cohesive_energy_eV_per_atom": 4.5, "band_gap_eV": 3.28, "gap_is_direct": false, "least_direct_gap_eV": 3.29, "density_g_per_cm3": 8.38, "volume_Å3_per_atom": 16.9, "magnetic_order": "none", "formation_energy_with_spin_orbit_eV_per_atom": -2.104, "band_gap_with_spin_orbit_eV": 3.26, "least_direct_gap_with_spin_orbit_eV": 3.3, "dimensions_of_bonding": 3, "is_polar": false, "nearest_neighbours_Å": {"Se–O": 1.82, "Ra–O": 2.58}, "neighbours": {"Ra1": "6 O at 2.58 Å [RaO₆ octahedron]", "Ra2": "12 O at 2.98 to 3.30 Å [distorted RaO₁₂ cuboctahedron]", "Se": "6 O at 1.82 Å [SeO₆ octahedron]", "O": "1 Se at 1.82 Å and 5 Ra (1 at 2.58 and 4 at 2.98 to 3.30 Å)"}, "shortest_distances_of_other_pairs_Å": {"Ra–Ra": 3.79}, "lowest_mixture_of_other_formulas": [{"formula": "RaSeO4", "space_group": "Pnma", "share_of_atoms": 0.6, "formation_energy_eV_per_atom": -1.843, "structure_is_by_analogy": true}, {"formula": "RaO", "space_group": "Fm-3m", "share_of_atoms": 0.4, "formation_energy_eV_per_atom": -2.527, "structure_is_by_analogy": true}], "energy_above_that_mixture_meV_per_atom": 11}, "notes_on_the_results": {"notes": ["Through its 6 O, Ra1 shares faces with 8 Ra, and corners with 6 Se. Through its 12 O, Ra2 shares faces with 10 Ra and 4 Se, and corners with 12 Ra. Through its 6 O, Se shares faces with 8 Ra, and corners with 6 Ra.", "The relaxed crystal is itself among the listed phases, one built by analogy with a form of Ba₃SeO₆.", "No moments survive from a start with parallel spins.", "The band gap is indirect, from the zone-boundary point k = (0, 0.5, 1) to Γ. The least direct gap lies at Γ. Here k is in the reciprocal axes of the conventional cell."]}, "run_times": {"relaxation_and_ground_state": ["The learned potential PET-MAD, first guess at the structure, which DFT may not use (10 atoms): 8 s on 4 vCPUs (AMD EPYC).", "r²SCAN single point, 3 runs (10 atoms): from 14 s (50 k-points) to 26 s (6×6×6 k-mesh) on 4 vCPUs (Intel Xeon), summing to 64 s.", "r²SCAN relaxation (10 atoms, 4×4×4 k-mesh, 7 steps): 62 s on 4 vCPUs (Intel Xeon).", "r²SCAN single point with band energies, 2 runs (10 atoms, 4×4×4 k-mesh): 12 s (bands at 26 k-points) and 31 s (bands at 80 k-points) on 4 vCPUs (Intel Xeon).", "r²SCAN+SOC single point with band energies (10 atoms, 50 k-points, bands at 9 k-points): 17 s on 16 vCPUs (Intel Xeon).", "Together these used 16 vCPU-minutes."]}}